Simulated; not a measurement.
{"material": "amorphous Si₆₆B₁₉Ge₁₅ oxide", "nominal_atomic_percent": {"B": 6.54, "Ge": 5.16, "O": 65.58, "Si": 22.72}, "how_its_cells_were_made": "The learned potential PET-MAD-S 1.6 cooled 6 melts of about 99 atoms (starting temperature 4200 to 4500 K) at 110 to 120 K/ps, with its pressure corrected to DFT's, to 45% of their starting temperature, and then to 300 K in a few ps. VASP, in r²SCAN+rVV10 without spin, then relaxed each glass's atoms and volume at 0 K. Springs kept the hot anions from pairing. So fast a quench leaves more disorder than a real glass has, and the composition may really crystallise or unmix.", "cell": "Number 6 of 6. One cell's values scatter about the glass's.", "atoms_in_the_cell": {"B": 6, "Ge": 5, "O": 65, "Si": 23}, "structure": {"method": "A learned potential's quench, last relaxed in r²SCAN+rVV10 by our DFT code.", "cubic_cell_side_angstrom": 11.046, "positions_angstrom": {"B": [[11.03, 7.95, 6.22], [5.43, 0.31, 2.79], [3.42, 3.67, 6.85], [5.15, 6.42, 2.54], [2.76, 6.88, 2.95], [2.4, 8.28, 5.77]], "Ge": [[4.25, 9.02, 10.61], [1.53, 2.48, 0.21], [10.38, 9.38, 8.48], [5.29, 5.13, 8.48], [8.39, 4.14, 7.64]], "O": [[7.57, 8.72, 8.48], [8.6, 9.05, 10.85], [2.93, 9.17, 4.89], [6.71, 4.21, 8.07], [7.0, 4.1, 0.04], [3.64, 8.06, 9.3], [8.84, 2.47, 7.94], [5.23, 9.38, 7.78], [4.44, 0.08, 5.96], [9.26, 1.12, 2.5], [4.8, 1.31, 8.43], [7.91, 6.72, 10.03], [11.03, 2.3, 0.96], [7.16, 10.91, 6.68], [7.7, 1.71, 4.59], [8.59, 1.93, 0.06], [0.25, 4.96, 1.98], [8.62, 4.72, 6.0], [3.35, 3.49, 3.57], [4.68, 10.44, 3.45], [4.94, 1.56, 2.58], [10.25, 5.76, 10.85], [4.4, 10.75, 10.51], [2.68, 2.12, 1.43], [4.98, 5.43, 10.17], [3.33, 2.34, 6.54], [4.63, 3.86, 1.27], [9.56, 0.76, 6.1], [9.48, 3.47, 3.44], [1.16, 7.74, 5.59], [6.0, 6.01, 1.56], [10.05, 7.0, 6.29], [9.32, 10.81, 8.49], [3.98, 4.1, 8.01], [2.56, 0.12, 7.77], [5.33, 6.7, 7.71], [5.53, 6.42, 3.86], [10.21, 7.75, 9.1], [1.42, 4.13, 10.75], [8.15, 10.18, 4.47], [2.63, 6.01, 3.96], [9.44, 5.19, 8.51], [3.92, 6.88, 2.19], [5.52, 8.71, 5.25], [6.89, 8.42, 3.05], [3.15, 7.87, 6.83], [5.95, 1.76, 10.91], [2.87, 8.97, 0.63], [7.26, 2.73, 2.17], [9.81, 5.91, 3.97], [1.92, 1.36, 10.0], [2.88, 4.55, 5.97], [9.09, 9.47, 2.24], [7.69, 7.08, 5.22], [10.24, 10.95, 0.38], [0.24, 1.39, 8.02], [1.63, 6.59, 0.3], [0.83, 4.14, 4.34], [5.95, 8.46, 10.75], [0.76, 10.07, 9.25], [0.11, 8.62, 0.8], [10.83, 9.17, 6.81], [6.74, 10.95, 9.28], [1.74, 7.72, 2.62], [6.7, 10.97, 2.35]], "Si": [[10.62, 4.61, 3.41], [6.73, 10.01, 7.96], [3.82, 0.94, 7.18], [8.13, 0.38, 5.47], [9.79, 9.47, 0.81], [2.41, 4.5, 4.43], [5.45, 0.71, 9.8], [0.61, 5.34, 0.45], [7.19, 2.58, 0.54], [4.4, 9.87, 4.93], [9.03, 6.17, 5.37], [9.78, 1.31, 0.97], [3.92, 2.76, 2.23], [8.4, 2.29, 3.24], [9.45, 6.38, 9.6], [6.43, 7.65, 4.4], [7.7, 9.81, 2.97], [1.35, 0.47, 8.79], [9.74, 1.13, 7.67], [4.37, 8.0, 7.86], [5.64, 4.87, 0.48], [7.42, 8.27, 10.07], [1.6, 8.04, 1.03]]}}, "density": {"method": "The volume that VASP's r²SCAN+rVV10 gave after the learned potential's quench.", "known_error": "It was 4% from the measured density (root mean square) in 45 oxide glasses and dense films.", "g_per_cm3": 2.6}, "thermal_conductivity": {"method": "Calculated by the harmonic theory of Allen and Feldman, in r²SCAN+rVV10 without spin, by our plane-wave PAW DFT code. That relaxed the cell's atoms again at its volume, to 0.003 eV/Å, and found its force constants by perturbation theory, at 500 eV and Γ. They were interpolated to 4×4×4 wavevectors, with the long-ranged forces of the Born charges. A mode's diffusivity sums its couplings to the others by the heat flux, and we gave that sum's delta function a Gaussian's standard deviation of 1.5 meV, which is four spacings of the lower half of the modes. The modes have Bose–Einstein statistics, and the structure is frozen at every temperature. Anharmonicity, the long free paths of sound waves, any electrons' heat and a film's interfaces are left out.", "known_error": "It usually reads low, and it failed its check on films. For about 55 bulk oxide glasses at room temperature, it gave a median 0.8 of the measured value, and 0.65 to 1.1 for eight in ten. About a quarter of those were measured as diffusivities, which we multiplied by our own heat capacities. For 19 oxide and nitride films the median was 0.8 too, but that range was 0.5 to 1.6, and it predicted the changes between one laboratory's films no better than assuming none. In–Zn and In–Ga–Zn oxides read 0.45 to 0.75, and no oxide of Hf or Zr could be checked. Other temperatures are nearly unchecked, and the cold values can be much lower still, as Si₃N₄'s was at 100 K.", "at_300_k_w_per_m_k": 0.84, "along_x_y_and_z_at_300_k_w_per_m_k": [0.872, 0.86, 0.789], "by_temperature_w_per_m_k": {"100 K": 0.443, "150 K": 0.601, "200 K": 0.707, "250 K": 0.783, "300 K": 0.84, "400 K": 0.921, "500 K": 0.973, "600 K": 1.01}}, "dielectric_response": {"method": "Perturbation theory in r²SCAN+rVV10 by our DFT code, on a shifted 2×2×2 mesh, with the ions' part from the harmonic modes at Γ. One soft mode can dominate that part in a cell.", "known_error": "These weren't themselves checked against measurements. In 356 oxide cells both constants were a median 2% above those of a method in VASP, whose static constant erred by about 25% against measured oxides. That one was 1.6 to 1.8 times too high for five of nine films with much La or Zr, and only 0.4 to 0.6 of the four highest measured constants, those of Nb₂O₅, SrTa₂O₆, LaLuO₃ and a bismuth borate.", "electronic_dielectric_constant": 2.34, "static_dielectric_constant": 4.39, "mean_born_charges_e": {"B": 2.3, "Ge": 3.32, "O": -1.64, "Si": 3.32}}, "run_times": ["r²SCAN+rVV10 relaxation, perturbation theory with a field and Allen–Feldman sums in our DFT code (99 atoms): 433 s on 16 vCPUs (AMD EPYC)."]}